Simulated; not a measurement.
{"formula": "Cs3NpBr6", "space_group": "P2_1/c", "property": "relaxed structure and formation energy", "method": {"name": "r²SCAN+rVV10", "program": "dft", "known_error": "On compounds of Pa to Cm in our tests, with or without rVV10, it missed over 50 measured formation enthalpies by 0.07 to 0.08 eV per atom and 147 volumes by 2.2% on average."}, "notes": ["A learned potential took the relaxation's first steps, and DFT finished it. No distortion of lower symmetry was looked for, except any that an order of spins or orbitals brings, so the crystal may be unstable against one.", "The values with spin–orbit coupling rest on a further run, with no atom moved and the spins started along c. All the others leave it out. With Pa to Cm we haven't tested the coupling's effect on the formation energy against measurement, and it can differ much between functionals and between programs.", "The hull is built from a list of measured and predicted phases of these elements, in the same method. Most of those were relaxed by a learned potential and then loosely by DFT, which in a few left the potential's cell as it was.", "In our tests the cohesive energies of Th to Cm missed by up to 1 eV per atom.", "A label such as Cs1 counts that element's sites, in the structure's order.", "The formation energy is relative to bcc Cs, α-Np and solid Br₂.", "A partly filled 5f shell has several states in r²SCAN, and a calculation can end in one that is up to 0.1 eV per atom above the lowest, with another gap and another ranking of the magnetic orders.", "The moments on neptunium are the spins alone, without the orbital moment, which opposes the spin and is usually as large or larger. The real moments on neptunium, and their order, may be quite different, or they may vanish.", "Neptunium has no stable isotope, so this crystal is radioactive.", "With spin–orbit coupling a gap in r²SCAN+rVV10 is usually too narrow, so it needn't be nearer the real one than the gap without.", "r²SCAN+rVV10 can choose the wrong magnetic order, or give one to a crystal that really has none."], "caution": "Some of these results are doubtful; see the notes after them.", "structure": {"cell": {"a": 8.035, "b": 9.145, "c": 14.655, "beta": 126.44}, "sites": [["Cs", "2a", 0, 0, 0], ["Cs", "4e", 0.2903, 0.0866, 0.7491], ["Np", "2d", 0.5, 0, 0.5], ["Br", "4e", 0.1418, 0.0573, 0.2717], ["Br", "4e", 0.2507, 0.6627, 0.0481], ["Br", "4e", 0.4202, 0.226, 0.0684]], "relaxed_in": "r²SCAN+rVV10", "before_relaxation": {"source": "a calculated one from the Alexandria database", "space_group": "P2_1/c", "cell": {"a": 8.521, "b": 9.06, "c": 14.871, "beta": 124.82}, "sites": [["Cs", "2a", 0, 0, 0], ["Cs", "4e", 0.2768, 0.0699, 0.7505], ["Np", "2d", 0.5, 0, 0.5], ["Br", "4e", 0.1619, 0.0498, 0.28], ["Br", "4e", 0.2863, 0.678, 0.0573], ["Br", "4e", 0.4026, 0.232, 0.0666]]}}, "values": {"formation_energy_eV_per_atom": -2.011, "energy_above_hull_meV_per_atom": 37, "cohesive_energy_eV_per_atom": 3.63, "band_gap_eV": 1.92, "gap_is_direct": false, "least_direct_gap_eV": 1.94, "density_g_per_cm3": 4.28, "volume_Å3_per_atom": 43.32, "magnetic_order": "ferromagnetic", "kind_of_order_is_decided_in_this_method": false, "net_moment_μB_per_formula_unit": 4.0, "formation_energy_with_spin_orbit_eV_per_atom": -1.985, "band_gap_with_spin_orbit_eV": 1.79, "dimensions_of_bonding": 3, "is_polar": false, "nearest_neighbours_Å": {"Np–Br": 2.88, "Cs–Br": 3.47}, "neighbours": {"Cs1": "6 Br (2 at 3.47, 2 at 3.52 and 2 at 3.56 Å) [CsBr₆ octahedron, angles 82 to 98°]", "Cs2": "8 Br at 3.55 to 4.34 Å [1 more Br at 4.93 Å]", "Np": "6 Br (2 at 2.88, 2 at 2.90 and 2 at 2.91 Å) [NpBr₆ octahedron]", "Br1": "1 Np at 2.88 Å and 3 Cs (1 at 3.47 and 2 at 3.55 Å)", "Br2": "1 Np at 2.90 Å and 4 Cs at 3.52 to 3.98 Å", "Br3": "1 Np at 2.91 Å and 4 Cs (3 at 3.56 to 3.78 and 1 at 4.34 Å)"}, "lowest_mixture_of_other_formulas": [{"formula": "Cs2NpBr5", "space_group": "Pnma", "share_of_atoms": 0.8, "formation_energy_eV_per_atom": -2.046, "structure_is_by_analogy": true}, {"formula": "CsBr", "space_group": "Pm-3m", "share_of_atoms": 0.2, "formation_energy_eV_per_atom": -2.06, "structure_is_from": "the Materials Project"}], "energy_above_that_mixture_meV_per_atom": 37}, "notes_on_the_results": {"notes": ["Another structure of this formula, one built by analogy with a form of Cs₃LaBr₆, in space group P2_1/c too but with its atoms arranged differently, lies 32 meV per atom below the crystal. That structure has a formation energy of −2.043 eV per atom and 40.8 Å³ per atom, and is listed with 40 atoms in its primitive cell. On its own mesh of k-points, that structure's gap is 1.8 eV in r²SCAN+rVV10 (a full calculation may find another magnetic order, and a gap that differs by about 1 eV).", "The magnetic order is undecided, since the lowest states are too close to rank with confidence. The spins lie 8.0 Å or more apart and hardly couple, so they would be paramagnetic at all but the lowest temperatures.", "The band gap is indirect, from Γ to the zone-boundary point k = (0.5, 0, −1). Both edges of the gap belong to the majority spin. The least direct gap within one spin lies at Γ. r²SCAN puts the filled 5f levels of neptunium too high and the empty ones too low, so the real gap may be much wider than r²SCAN's, as it was by 1.5 to 2 eV in our tests of three dioxides. Here k is in the reciprocal axes of the conventional cell."]}, "run_times": {"relaxation_and_ground_state": ["The learned potential PET-OMat, first guess at the structure, which DFT may not use (20 atoms): 8 s on 4 vCPUs (Intel Xeon).", "r²SCAN+rVV10 single point, 17 runs (spin-polarised): from 33 s (20 atoms, 12 k-points, light settings) to 2.8 min (20 atoms, 12 k-points) on 16 vCPUs (Intel Xeon), summing to 21 min.", "r²SCAN+rVV10 relaxation, 6 runs (20 atoms, spin-polarised): from 3.2 min (12 k-points, 2 steps) to 17 min (12 k-points, 15 steps) on 16 vCPUs (Intel Xeon), summing to 57 min.", "r²SCAN+rVV10 single point with band energies, 3 runs (20 atoms, spin-polarised): from 89 s (8 k-points, bands at 17 k-points) to 3.7 min (54 k-points, bands at 50 k-points) on 16 vCPUs (Intel Xeon), summing to 8.2 min.", "r²SCAN+rVV10+SOC single point with band energies, 2 runs (20 atoms, 8 k-points): 21 min (bands at 17 k-points) and 39 min (with a search for the band edges over many further k-points) on 16 vCPUs (Intel Xeon).", "Together these used 39 vCPU-hours."]}}